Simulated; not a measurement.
{"formula": "RbSrSiO3(OH)", "space_group": "P2_1", "property": "relaxed structure and formation energy", "method": {"name": "r²SCAN", "program": "dft", "known_error": "On oxides and halides in our tests, it missed measured formation enthalpies by 0.07 eV per atom and volumes by 1% on average. Its competing phases and elements may have used any of our builds. Put on one zero, their energies agreed within 0.13 meV per atom in nine of ten, but about one magnetic run in fifty ended in another state."}, "notes": ["A learned potential took the relaxation's first steps, and DFT finished it. No distortion of lower symmetry was looked for, except any that an order of spins or orbitals brings, so the crystal may be unstable against one.", "The hull is built from a list of measured and predicted phases of these elements, in the same method. Most of those were relaxed by a learned potential and then loosely by DFT, which in a few left the potential's cell as it was.", "A label such as O1 counts that element's sites, in the structure's order.", "Our list of phases has no other structure of this formula, so none was compared.", "The relaxed crystal is itself among the listed phases, one from the Materials Project.", "The gap in r²SCAN is typically 20 to 30% too narrow, by our tests."], "values": {"formation_energy_eV_per_atom": -2.57, "energy_above_hull_meV_per_atom": 24, "cohesive_energy_eV_per_atom": 5.18, "band_gap_eV": 4.68, "gap_is_direct": true, "least_direct_gap_eV": 4.68, "density_g_per_cm3": 3.83, "volume_Å3_per_atom": 14.42, "magnetic_order": "none", "dimensions_of_bonding": 3, "is_polar": true, "nearest_neighbours_Å": {"H–O": 1.01, "Si–O": 1.62, "Sr–O": 2.46, "Rb–O": 2.74}, "neighbours": {"Rb": "10 O at 2.74 to 3.34 Å and 3 Si (1 at 3.35, 1 at 3.36 and 1 at 3.41 Å)", "Sr": "6 O at 2.46 to 2.68 Å [SrO₆ octahedron, angles 73 to 107°]", "H": "1 O at 1.01 Å, facing 1 O at 1.66 Å (O–H···O 178°)", "Si": "4 O (1 at 1.62, 2 at 1.63 and 1 at 1.71 Å) [SiO₄ tetrahedron, angles 103 to 114°]", "O1": "1 H at 1.01 Å, 1 Si at 1.71 Å, 1 Sr at 2.65 Å and 3 Rb (1 at 2.80, 1 at 3.15 and 1 at 3.34 Å)", "O2": "1 Si at 1.63 Å, 1 Sr at 2.46 Å and 3 Rb (1 at 2.75, 1 at 3.19 and 1 at 3.33 Å)", "O3 and O4": "1 Si at 1.62 to 1.63 Å, 2 Sr at 2.51 to 2.68 Å and 2 Rb at 2.74 to 3.05 Å"}, "shortest_distances_of_other_pairs_Å": {"Rb–Sr": 3.72, "Sr–Si": 3.73, "Sr–Sr": 3.91}, "lowest_mixture_of_other_formulas": [{"formula": "Rb4SrSi3O9", "space_group": "Ama2", "share_of_atoms": 0.354, "formation_energy_eV_per_atom": -2.736, "structure_is_by_analogy": true}, {"formula": "Sr2SiO4", "space_group": "P2_1/c", "share_of_atoms": 0.292, "formation_energy_eV_per_atom": -3.296, "structure_is_from": "the Materials Project"}, {"formula": "RbOH·H2O", "space_group": "Cmc2_1", "share_of_atoms": 0.25, "formation_energy_eV_per_atom": -1.292, "structure_is_from": "the Materials Project"}, {"formula": "SrSiO3", "space_group": "C2/c", "share_of_atoms": 0.104, "formation_energy_eV_per_atom": -3.271, "structure_is_from": "the Materials Project"}], "energy_above_that_mixture_meV_per_atom": 24}, "structure": {"cell": {"a": 5.785, "b": 7.822, "c": 5.822, "beta": 118.87}, "sites": [["Rb", "2a", 0.1416, 0, 0.2829], ["Sr", "2a", 0.4886, 0.2559, 0.9931], ["H", "2a", 0.0081, 0.2758, 0.4576], ["Si", "2a", 0.1865, 0.5154, 0.3746], ["O", "2a", 0.0095, 0.8374, 0.7016], ["O", "2a", 0.0264, 0.1709, 0.7141], ["O", "2a", 0.3515, 0.508, 0.2155], ["O", "2a", 0.373, 0.5105, 0.6912]], "relaxed_in": "r²SCAN", "before_relaxation": {"source": "a calculated one from the Materials Project", "space_group": "P2_1", "cell": {"a": 5.857, "b": 7.914, "c": 5.905, "beta": 119.25}, "sites": [["Rb", "2a", 0.1403, 0, 0.2817], ["Sr", "2a", 0.4873, 0.2531, 0.991], ["H", "2a", 0.0078, 0.2752, 0.461], ["Si", "2a", 0.1887, 0.5143, 0.3783], ["O", "2a", 0.009, 0.8373, 0.6985], ["O", "2a", 0.0229, 0.171, 0.7078], ["O", "2a", 0.3504, 0.5069, 0.2174], ["O", "2a", 0.3783, 0.5084, 0.6953]]}}, "notes_on_the_results": {"notes": ["Through its 6 O, Sr shares edges with 2 Sr, and corners with 6 Si. Through its 4 O, Si shares corners with 6 Sr. That count leaves out Rb.", "The formation energy is relative to bcc Rb, fcc Sr (ferromagnetic in r²SCAN, unlike the real metal; the moments lower that metal by about 8 meV per Sr atom), H₂ molecules, diamond Si and O₂ molecules.", "No moments survive from a start with parallel spins.", "The band gap is direct, at Γ. The valence bands are as high at the zone-boundary point k = (0, 0.5, 0), to within 0.01 eV. Here k is in the reciprocal axes of the conventional cell."]}, "run_times": {"relaxation_and_ground_state": ["The learned potential PET-MAD, first guess at the structure, which DFT may not use (16 atoms): 11 s on 4 vCPUs (Intel Xeon).", "r²SCAN single point (16 atoms, 48 k-points, spin-polarised): 14 s on 4 vCPUs (AMD EPYC 9R45).", "r²SCAN single point (16 atoms, 192 k-points): 7 s on 16 vCPUs (AMD EPYC).", "r²SCAN relaxation (16 atoms, 48 k-points, 6 steps): 12 s on 16 vCPUs (AMD EPYC).", "r²SCAN single point with band energies (16 atoms, 48 k-points, bands at 102 k-points): 25 s on 4 vCPUs (Intel Xeon 6975P-C).", "r²SCAN single point with band energies (16 atoms, 48 k-points, bands at 14 k-points): 3 s on one H100 GPU.", "Together these used 8.4 vCPU-minutes and 3 s of an H100."]}}